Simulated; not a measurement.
{"formula": "MnNiSb", "space_group": "F-43m", "property": "sound speeds, the Debye temperature, and rough estimates of the thermal conductivity", "method": {"name": "Christoffel's equation for sound, starting from the crystal as relaxed in LAK", "program": "VASP 6.6.1", "run_in": "LAK", "by_quantity": ["Debye temperature, longitudinal speed of sound, transverse speed of sound: LAK, from the elastic constants"], "in_general": "The elastic constants, from strained cells in the ground state's own method, give the speeds and the Debye temperature. Cahill's model gives the conductivity of a glass, and Slack's formula a rough one for the crystal, with no scattering calculated and the anharmonicity guessed from Poisson's ratio. In our test on 51 measured crystals, with r²SCAN's elastic constants, Slack's was typically off by a factor of 2.6, either way. The ground state's own program gives the stresses. Our own scripts fit the elastic constants to them, and apply the published formulas."}, "values": {"longitudinal_sound_speed_of_a_polycrystal_in_km/s": 4.83, "shear_sound_speed_of_a_polycrystal_in_km/s": 2.73, "Debye_mean_of_the_sound_speeds_in_km/s": 3.04, "highest_sound_speed_in_any_direction_in_km/s": 4.92, "lowest_sound_speed_in_any_direction_in_km/s": 2.56, "acoustic_impedance_of_a_polycrystal_in_MRayl": 34.9, "Debye_temperature_from_the_elastic_constants_in_K": 345, "least_lattice_thermal_conductivity_at_300_K_by_Cahill's_model_in_W/(m_K)": 0.77, "lattice_thermal_conductivity_at_300_K_by_Slack's_formula_in_W/(m_K)": null}, "structure": {"cell": {"a": 6.002}, "sites": [["Mn", "4a", 0, 0, 0], ["Ni", "4c", 0.25, 0.25, 0.25], ["Sb", "4b", 0.5, 0.5, 0.5]], "relaxed_in": "LAK", "starting_structure": "a measured one from the Crystallography Open Database"}, "notes_on_the_results": {"notes": ["Sound, from the elastic constants by VASP's LAK: in a polycrystal 4.83 km/s lengthwise and 2.73 in shear, from a bulk modulus of 96.8 GPa, a shear modulus of 54.0 GPa and a density of 7.23 g/cm³. Its acoustic impedance is 34.9 MRayl.", "The three waves' speeds in km/s are 4.71, 2.85 and 2.85 along a. Over all directions they range from 2.56 to 4.92.", "Debye temperature: 345 K, from a mean speed of 3.04 km/s, which is over the single crystal's directions and weights the slowest waves most.", "Cahill's model gives 0.77 W/(m K) at 300 K for the conductivity that its lattice would have as a glass, which is roughly the least that it could have.", "In LAK it is a metal, whose electrons carry and scatter heat, so Slack's estimate is left out."]}, "run_times": {"this_calculation": ["The learned potential PET-OMat, finite-difference Hessian to precondition DFT's relaxation, 3 runs (3 atoms): 1 to 14 s each on 4 vCPUs (Intel Xeon), summing to 28 s.", "VASP, LAK relaxation in a fixed cell for the elastic constants, 2 runs (3 atoms, 17×17×17 k-mesh, spin-polarised): 17 min (4 steps) and 24 min (3 steps) on 32 vCPUs.", "VASP, LAK relaxation in a fixed cell for the elastic constants (3 atoms, 17×17×17 k-mesh, spin-polarised, 1 step): 3.9 min on 16 vCPUs (Intel Xeon).", "Together these used 23 vCPU-hours."]}}